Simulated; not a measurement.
{"formula": "NiIr2", "space_group": "P-3m1", "property": "orbital make-up of the electronic states", "method": {"name": "r²SCAN, with Löwdin's projections of the states", "program": "our DFT code", "known_error": "In our tests on 61 crystals, our DFT code and VASP agreed within 0.05 eV on a centre and 1 point on a share nine times in ten, but another choice of orbitals often changes a share by 10 to 60% of itself, and typically moves a centre by 0.1 eV, or by 0.3 for an early metal's d and 0.7 for a metal's p."}, "notes": ["Our DFT code projects the states on free atoms' orbitals, made orthogonal by Löwdin's method, and our own script averages over energy, so counts and shares are approximate.", "A shell's centre is the mean energy of the middle 80% of its filled states, over all its element's atoms, and its marks are the means around their 10% and 90% points. Its count includes its share of the bonds, so a formally empty shell has one too.", "Energies are from the Fermi level, and states are counted down to −12 eV. A shell may have gaps between its marks, so its centre is a mean and needn't be a level. Weight in a distant band can pull a mark far out, and the centre too.", "Densities of states are of both spins, and are converged to about 5%, except beside narrow peaks and in dips. Those at the Fermi level are averaged over about 0.1 eV, so beside a steep edge they take in its tail.", "The rest of the states lies in shells that aren't named, such as most elements' outer s, or in no orbital, as between the atoms. Most metals' empty p shells aren't projected on, so their neighbours' counts and shares take in part of that weight.", "These states are calculated without spin–orbit coupling, which would split Ir 5d.", "The remaining notes are on the crystal's structure and ground state.", "r²SCAN can give a metal moments that are too large, or that the real one lacks, and can choose the wrong order."], "caution": "The crystal's structure or ground state is in some doubt; see the notes after the results.", "values": {"filled_shells": {"Ni 3d": {"electrons_per_atom": 8.7, "centre_eV": -2.05, "lower_mark_eV": -4.2, "upper_mark_eV": -0.5}, "Ir 5d": {"electrons_per_atom": 7.9, "centre_eV": -3.83, "lower_mark_eV": -6.7, "upper_mark_eV": -0.8}}, "states_at_the_fermi_level_per_eV_per_atom": 1.06, "mean_states_per_eV_per_atom_in_ranges_from_the_fermi_level": {"−1.5 to 0 eV": 1.39, "−0.3 to 0 eV": 1.26, "0 to 0.3 eV": 0.98, "0 to 1.5 eV": 0.87}, "shares_at_the_fermi_level_percent": {"Ir 5d": 55, "Ni 3d": 39, "the rest": 5}, "states_at_the_fermi_level_per_eV_per_atom_of_its_element": {"Ni 3d": 1.24, "Ir 5d": 0.88}}, "structure": {"cell": {"a": 2.68, "c": 6.362}, "sites": [["Ni", "1a", 0, 0, 0], ["Ir", "2d", "1/3", "2/3", 0.3243]], "relaxed_in": "r²SCAN", "starting_structure": "a calculated one from the Alexandria database"}, "ground_state": {"method": "r²SCAN", "program": "our DFT code", "energy_above_hull_meV_per_atom": 43, "magnetic_order": "antiferromagnetic", "kind_of_order_is_decided_in_this_method": false}, "notes_on_the_results": {"notes": ["Within 1.5 eV of the Fermi level the density of states, per eV and atom and averaged over about 0.1 eV, is highest (1.80) at the lower end of that range. Within 1.5 eV of the Fermi level it is lowest (0.37) at the upper end of that range.", "The remaining notes are on the crystal's structure and ground state.", "Another structure of this formula, one from Alexandria in space group Immm, lies 36 meV per atom below the crystal.", "The magnetic order is undecided, since the lowest states are too close to rank with confidence."]}, "run_times": {"this_property": ["Our DFT code, r²SCAN single point with density of states (6 atoms, 675 k-points, 4,704-point k-mesh for the density of states, spin-polarised): 21 s on 16 vCPUs (AMD EPYC)."]}}